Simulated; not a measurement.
{"formula": "CuAsO4", "space_group": "C2/m", "property": "refractive index and optical absorption", "method": {"name": "r²SCAN+rVV10 by independent particles, moved to HSE06's gap, without excitons, local fields, phonons or spin–orbit coupling", "program": "dft"}, "notes": ["The onsets share the error of HSE06's gap. In our one test on a compound with trivalent Cu, Ag or Au, the mixed-valent AgO, HSE06's gap was a few tenths of an eV narrower than the measured one, though it often overstates other metals' gaps between d levels.", "Coordinates of k are in the reciprocal axes of the conventional cell.", "The remaining notes are on the crystal's structure and ground state.", "In our tests on oxides and fluorides of Cu or Ag that is beyond divalent, the gap in r²SCAN+rVV10 was typically 45 to 65% narrower than HSE06's, which may itself be too wide."], "caution": "Some of these results are doubtful; see the notes after them.", "structure": {"cell": {"a": 9.308, "b": 2.714, "c": 5.533, "beta": 89.29}, "sites": [["Cu", "2a", 0, 0, 0], ["As", "2d", 0, 0.5, 0.5], ["O", "4i", 0.1202, 0, 0.5816], ["O", "4i", 0.4219, 0, 0.8221]], "relaxed_in": "r²SCAN+rVV10", "starting_structure": "a calculated one from the Alexandria database"}, "values": {"refractive_index_at_long_wavelengths": 2.33, "electronic_permittivity": 5.44, "refractive_index_at_589_nm": 2.74, "refractive_index_at_589_nm_by_polarisation": {"at 18° from a": 1.84, "along b": 3.06, "at 17° from c": 3.11}, "birefringence_at_long_wavelengths": 0.825, "birefringence_at_589_nm": 1.268, "abbe_number": null, "onset_of_direct_absorption_at_1_per_μm_eV": 2.49, "onset_above_band_gap_eV": 0.25, "onset_of_direct_absorption_at_10_per_μm_eV": 2.58, "direct_absorption_at_589_nm_per_μm": 0, "efficiency_of_an_ideal_solar_cell_0.5_μm_thick_by_direct_absorption_percent": 11.2}, "ground_state": {"method": "r²SCAN+rVV10", "program": "dft", "energy_above_hull_meV_per_atom": 129, "magnetic_order": "none"}, "notes_on_the_results": {"notes": ["The shift to HSE06's gap, of 1.27 eV, is probably set by d or f levels. It would then be false for the other transitions, and this spectrum far from the real one.", "Every transition is moved up by 1.27 eV, which makes the least direct gap 2.49 eV, as in HSE06. The band gap in HSE06 is 2.24 eV, and without phonons nothing is absorbed between the two.", "The transition across r²SCAN+rVV10's least direct gap, at a point near k = (0, 0.28, 0.5), is weak: its Kane energy 2|p|²/m is 0.30 eV, as a mean over polarisations. The first transition at that point whose mean Kane energy is 1 eV or more lies 2.33 eV higher. But absorption is strong just above that gap, so the transition across the least direct gap doesn't describe the edge.", "Some polarisation reaches 1 per μm at 2.49 eV, and at 2.59 eV all of them do, a spread of 0.10 eV. The first polarisation lies along c and the last along b, 90° apart.", "Up to 9 eV, the mean ε₂, smoothed by 0.1 eV, has peaks of 10 at 2.8 eV, 3.9 at 3.8 eV, 4.6 at 4.8 eV and 2.7 at 6.4 eV.", "The mean index rises by 1.0989 from 656 to 486 nm, for an Abbe number of 1.6, which doesn't count, since the crystal absorbs at or near those wavelengths.", "Sunlight (AM1.5G) offers 9.9 mA/cm² above the band gap of 2.24 eV, of which a film 500 nm thick on a mirror, with no reflection at its front, absorbs 6.3 by direct transitions. With only the radiative loss of a perfect absorber with that gap, a film's efficiency would be 11.2%. That is as uncertain as the absorption near the edge.", "The shift exceeds the gap that it corrects, so the strength of the absorption near the edge is uncertain. Local fields would lower the index and the absorption most for light polarised perpendicular to its layers. In our tests on four layered semiconductors, that index less the one within the layers was 0.2 to 0.6 too high, so a large birefringence may be half the real one, and a small one many times too small or of the wrong sign.", "If this gap lies between the filled and the empty d levels of Cu, HSE06 may overstate it, since in pyrite it sets such levels over 1 eV farther apart than GW does (Zhang and Jiang, 2021, Front. Chem. 9, 747972). The onsets would then be too high, and the index too low.", "In hindsight, the test on AgO probably shows no error of HSE06's.", "The remaining notes are on the crystal's structure and ground state.", "Another structure of this formula, one built by analogy with a form of AuAsO₄, in space group C2/c, lies 50 meV per atom below the crystal."], "on_the_method": {"known_error": "In our test on pyrite, in which so large a shift was set by d levels, this method put the edge of absorption over 1 eV too high."}}, "run_times": {"this_property": ["HSE06 single point with band energies (6 atoms, 240 k-points, bands at 9 k-points): 15 s on 16 vCPUs (AMD EPYC).", "r²SCAN+rVV10 single point with independent-particle optics (6 atoms, 540 k-points, 270-point k-mesh for the optics, 46 bands, k·p interpolation between the k-points): 31 s on 4 vCPUs (AMD EPYC).", "r²SCAN+rVV10 single point with independent-particle optics (6 atoms, 540 k-points, 1 k-point for the optics, 9 empty bands): 17 s on 4 vCPUs (AMD EPYC).", "Together these used 7.2 vCPU-minutes."]}}